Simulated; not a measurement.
{"formula": "CsLiPuBr5", "space_group": "C2/c", "property": "magnetic ground state among collinear orders", "method": {"name": "r²SCAN+U (U = 1 eV on Pu)", "program": "dft", "known_error": "Our tests don't give its error for the magnetic order of a compound of Np or Pu, and it can choose the wrong order, or give one to a crystal that really has none."}, "notes": ["The moments are spins alone, and a site's is that within a sphere whose radius is about 0.4 of its atom's shortest bond.", "The values with spin–orbit coupling rest on a further run, with no atom moved and the spins started along c. All the others leave it out. A small change in an actinide's spin doesn't show that the coupling matters little.", "The moments on plutonium are the spins alone, without the orbital moment, which opposes the spin and is usually as large or larger. The real moments on plutonium, and their order, may be quite different, or they may vanish. With five 5f electrons plutonium's real moment is about 1 μB at most, and with six it is zero, so a larger spin here doesn't mean a larger real moment.", "With spin–orbit coupling a gap in r²SCAN+U is usually too narrow, so it needn't be nearer the real one than the gap without."], "caution": "Some of these results are doubtful; see the notes after them.", "values": {"magnetic_order": "ferromagnetic", "kind_of_order_is_decided_in_this_method": false, "net_moment_μB_per_formula_unit": 5.0, "magnetisation_T": 0.19, "site_moments_μB": {"Pu": 4.81}, "with_spin_orbit": {"sizes_of_spin_moments_μB": {"Pu": 4.66}, "net_spin_moment_μB_per_formula_unit": 4.86}, "without_it_on_the_same_k_points": {"sizes_of_spin_moments_μB": {"Pu": 4.81}, "net_spin_moment_μB_per_formula_unit": 5.0}, "list_of_orders": [{"order": "parallel spins", "energy_meV_per_magnetic_atom": 0}, {"order": "spins opposed in none of the Pu–Pu pairs at 5.42 Å and half at 8.08 Å", "energy_meV_per_magnetic_atom": 0.1}, {"order": "spins opposed in none of the Pu–Pu pairs at 5.42 Å and all at 8.08 Å", "energy_meV_per_magnetic_atom": 0.1}, {"order": "spins opposed in half of the Pu–Pu pairs at 5.42 Å and none at 8.08 Å", "energy_meV_per_magnetic_atom": 1.1}, {"order": "spins opposed in all of the Pu–Pu pairs at 5.42 Å and none at 8.08 Å", "energy_meV_per_magnetic_atom": 2.2}]}, "structure": {"cell": {"a": 9.617, "b": 12.991, "c": 10.841, "beta": 112.43}, "sites": [["Cs", "4e", 0, 0.35, 0.25], ["Li", "4e", 0, 0.6941, 0.25], ["Pu", "4a", 0, 0, 0], ["Br", "4e", 0, 0.0771, 0.25], ["Br", "8f", 0.1028, 0.2024, 0.6034], ["Br", "8f", 0.1972, 0.4247, 0.9247]], "relaxed_in": "r²SCAN+U (U = 1 eV on Pu)", "starting_structure": "a calculated one from the Alexandria database"}, "ground_state": {"method": "r²SCAN+U", "program": "dft", "energy_above_hull_meV_per_atom": 40}, "notes_on_the_results": {"notes": ["By their coarse meshes of k-points, the list's energies can be several meV off.", "The magnetic order is undecided, since the lowest states are too close to rank with confidence. One of them has opposed spins and no net moment, and the values are for another.", "This is the lowest state found from seven collinear starts. The list's distances and energies, per Pu, are from rougher runs with fewer k-points, on the structure relaxed from parallel spins. With the full k-points, and relaxed only where that promised a gain, the best other state lies within 0.1 meV per Pu of it. In the rougher runs, an opposed order at +2.2 meV per Pu has a gap in r²SCAN+U that is 0.11 eV wider than parallel spins'. The list leaves out further states, from +1.2 up.", "The electrons with a U may settle in several states, and this is the lowest that a search found in this cell."]}}